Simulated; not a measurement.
{"material": "amorphous Si₆₁N₃₉ at 2.618 g/cm³", "family": "covalent amorphous films", "design": {"base": "Si", "second": "N", "second_percent": 39, "third": null, "third_percent": 0, "fourth": null, "fourth_percent": 0, "packing": 96}, "nominal_atomic_percent": {"N": 39.0, "Si": 61.0}, "method": "One cell of this glass, which learned potentials quenched from the melt and DFT then relaxed. One cell's values scatter about the glass's. Springs hindered gas molecules from forming while it was hot, and where there is Si they also hinder any O from bonding to C or H. The density is an input. So fast a quench leaves far more dangling bonds than a real film has, and the composition may really crystallise or unmix. VASP then calculated the cells in r²SCAN+rVV10 at one k-point, without spin. A cell counts as relaxed if no force is over 0.15 eV/Å. A learned potential proposes how the ions follow a strain or a field, and directions in which it slides are pinned. That can leave one cell's modulus a fifth too high. The moduli are Voigt's averages, an upper bound. Neighbours are counted within 0.4 Å of the sum of their covalent radii but not across four-membered rings, and their means are over the atoms other than hydrogen. The mean bond length averages each kind of bond's median, and leaves out bonds to hydrogen. The formation energy is from the elements' crystals and molecules, whose runs had their own cutoff and k-meshes, with no correction. The electrons' responses are plain r²SCAN's. The spectrum is of independent electrons on a finer mesh, with the empty bands raised by HSE06's shift. The index is at 633 nm, from ε∞ in a finite field, with that spectrum's dispersion. A defect's absorption can pull a cell's index below √ε∞.", "check_against_measurements": {"summary": "Against measurements on deposited films, at their measured densities, this method's mean error, and its root-mean-square error in a change, were: Young's modulus 15% high and 31% (9 cases, and 4 with no value); index 31% high and 76% (10 cases, and 7 with no value); dielectric constant κ 4% low and 23% (13 cases, and 1 with no value). Over amorphous materials of all sorts, they were 1% high and 2% for 50 bond lengths, and 1% high and 13% for 53 coordination numbers. The index did no better than predicting no change. No formation energy or thermal conductivity was compared.", "properties": {"Young's modulus": {"bar": "missed, with an error in a change of 31%, against a bar of 22% and 143% for predicting no change", "least_change_taken_as_resolved": "37%"}, "dielectric constant κ": {"bar": "missed, with an error in a change of 23%, against a bar of 15% and 40% for predicting no change", "least_change_taken_as_resolved": "27%"}, "mean bond length": {"bar": "missed, with an error in a change of 2.7% among films, against a bar of 2% and 22% for predicting no change", "least_change_taken_as_resolved": "4%"}, "mean coordination number": {"bar": "missed, with an error in a change of 13% (15% among films), against a bar of 10% and 69% for predicting no change", "least_change_taken_as_resolved": "17%"}}, "failed": {"refractive index": "an error in a change of 76%, against a bar of 3.5% and 18% for predicting no change"}}, "atoms_in_the_cell": {"N": 40, "Si": 62}, "density_g_per_cm3": 2.618, "youngs_modulus_gpa": 177.338, "mean_coordination": 3.608, "mean_bond_length_angstrom": 1.97, "formation_energy_ev_per_atom": -0.59, "pressure_gpa": -3.889, "bulk_modulus_gpa": 103.132, "shear_modulus_gpa": 73.074, "hse06_gap_between_levels_at_gamma_ev": 0.78, "failures": ["It gave no response to a field. Its ε∞ was very uneven or far too large, as a level in the gap can make it, and is left out."], "structure_from_the_learned_potential": {"cubic_cell_side_angstrom": 11.344, "positions_angstrom": {"N": [[1.681, 4.145, 8.594], [3.642, 1.024, 1.014], [8.134, 0.768, 2.809], [8.012, 10.793, 9.402], [5.841, 2.112, 2.543], [6.604, 10.209, 7.174], [1.756, 10.779, 7.716], [1.748, 10.472, 4.887], [4.124, 11.306, 6.476], [6.392, 0.824, 5.133], [3.828, 8.902, 3.217], [9.972, 4.391, 9.525], [8.142, 10.117, 4.714], [11.196, 0.417, 0.777], [10.669, 10.406, 3.368], [5.767, 10.684, 1.977], [1.893, 10.472, 2.014], [1.918, 11.064, 10.467], [8.928, 1.775, 9.54], [8.556, 8.306, 8.085], [7.031, 1.041, 0.196], [8.809, 0.628, 6.95], [3.171, 1.732, 8.918], [1.4, 3.045, 1.435], [8.433, 9.95, 1.694], [10.854, 1.127, 5.135], [4.017, 9.572, 0.313], [10.799, 11.019, 9.101], [4.216, 10.487, 8.978], [10.74, 9.885, 6.402], [5.989, 1.211, 8.654], [3.889, 0.331, 3.699], [8.341, 5.404, 7.484], [0.468, 2.108, 10.021], [3.24, 3.485, 10.968], [10.036, 2.924, 0.618], [0.315, 8.314, 8.343], [11.24, 5.549, 7.188], [10.537, 3.14, 7.15], [6.147, 8.718, 9.599]], "Si": [[7.132, 1.74, 3.819], [8.166, 3.379, 5.035], [4.764, 9.479, 10.163], [8.091, 6.689, 8.668], [4.884, 4.272, 7.044], [10.841, 6.061, 3.5], [2.804, 10.881, 0.587], [1.402, 4.835, 1.547], [7.335, 11.236, 1.481], [10.981, 8.339, 0.513], [2.687, 10.249, 6.373], [2.028, 2.832, 9.622], [9.654, 8.386, 6.587], [8.821, 3.865, 1.507], [9.765, 5.95, 10.288], [2.783, 10.332, 3.497], [8.932, 10.61, 3.247], [9.846, 3.984, 3.62], [6.72, 2.629, 0.943], [11.327, 10.78, 4.991], [0.776, 4.035, 7.059], [5.227, 5.97, 11.09], [7.526, 11.136, 5.998], [3.869, 6.413, 7.756], [4.767, 0.699, 2.288], [10.771, 6.042, 1.132], [10.148, 2.838, 10.226], [2.98, 5.311, 11.259], [1.9, 5.716, 3.682], [5.144, 3.634, 10.755], [0.293, 7.364, 9.791], [8.845, 7.12, 3.196], [0.278, 7.212, 6.873], [4.773, 3.705, 2.795], [4.639, 0.931, 5.15], [3.074, 2.688, 1.233], [4.068, 3.218, 5.074], [8.033, 8.351, 4.939], [6.404, 7.291, 1.291], [4.954, 9.122, 1.858], [7.383, 9.463, 8.561], [4.814, 2.511, 8.729], [0.331, 0.418, 10.444], [9.284, 0.346, 8.62], [11.282, 2.045, 1.519], [0.238, 9.988, 7.936], [2.743, 0.058, 8.981], [7.037, 5.007, 6.329], [7.35, 0.982, 9.847], [9.705, 1.942, 6.181], [1.787, 3.657, 4.915], [6.871, 5.63, 2.849], [2.073, 5.781, 9.213], [8.628, 8.288, 1.179], [2.67, 7.838, 6.257], [3.735, 7.398, 4.222], [5.295, 11.159, 7.759], [6.171, 6.768, 4.811], [9.859, 4.624, 7.802], [0.165, 10.352, 1.804], [0.084, 2.258, 3.883], [5.77, 6.996, 9.106]]}}, "structure_relaxed_by_dft": {"cubic_cell_side_angstrom": 11.344, "positions_angstrom": {"N": [[1.699, 4.129, 8.577], [3.607, 0.995, 1.022], [8.118, 0.794, 2.828], [7.993, 10.799, 9.411], [5.829, 2.128, 2.533], [6.601, 10.225, 7.166], [1.763, 10.772, 7.705], [1.749, 10.431, 4.874], [4.116, 11.276, 6.467], [6.368, 0.839, 5.129], [3.85, 8.868, 3.196], [9.963, 4.387, 9.537], [8.139, 10.154, 4.715], [11.202, 0.388, 0.787], [10.667, 10.411, 3.363], [5.78, 10.689, 1.956], [1.889, 10.409, 2.0], [1.909, 11.049, 10.46], [8.922, 1.777, 9.549], [8.558, 8.328, 8.044], [7.014, 1.091, 0.202], [8.807, 0.628, 6.958], [3.163, 1.728, 8.931], [1.342, 3.038, 1.437], [8.46, 10.018, 1.664], [10.874, 1.133, 5.141], [4.034, 9.562, 0.314], [10.797, 11.028, 9.092], [4.217, 10.487, 8.977], [10.745, 9.889, 6.385], [5.958, 1.217, 8.667], [3.899, 0.282, 3.689], [8.365, 5.418, 7.477], [0.455, 2.101, 10.031], [3.22, 3.459, 11.01], [10.002, 2.886, 0.646], [0.341, 8.333, 8.329], [11.258, 5.553, 7.209], [10.545, 3.144, 7.139], [6.141, 8.709, 9.55]], "Si": [[7.103, 1.772, 3.82], [8.172, 3.356, 5.049], [4.791, 9.493, 10.165], [8.173, 6.707, 8.675], [4.895, 4.244, 7.01], [10.86, 6.11, 3.713], [2.795, 10.849, 0.579], [1.251, 4.84, 1.488], [7.339, 11.284, 1.478], [10.982, 8.22, 0.539], [2.686, 10.21, 6.367], [2.008, 2.824, 9.631], [9.653, 8.397, 6.552], [8.832, 3.961, 1.527], [9.881, 6.008, 10.233], [2.785, 10.289, 3.481], [8.933, 10.642, 3.246], [9.842, 4.036, 3.668], [6.725, 2.686, 0.975], [11.332, 10.779, 4.971], [0.78, 4.037, 7.045], [5.167, 6.012, 11.132], [7.515, 11.161, 5.998], [3.921, 6.381, 7.751], [4.765, 0.702, 2.279], [10.515, 5.921, 1.189], [10.135, 2.841, 10.259], [2.933, 5.295, 11.268], [1.891, 5.718, 3.608], [5.098, 3.661, 10.798], [0.382, 7.393, 9.777], [8.953, 7.216, 3.173], [0.277, 7.217, 6.873], [4.67, 3.742, 2.769], [4.616, 0.912, 5.14], [3.023, 2.649, 1.278], [4.043, 3.185, 5.046], [8.035, 8.388, 4.889], [6.455, 7.271, 1.328], [4.995, 9.111, 1.845], [7.384, 9.474, 8.541], [4.789, 2.523, 8.739], [0.319, 0.407, 10.454], [9.276, 0.347, 8.629], [11.227, 2.014, 1.538], [0.234, 9.997, 7.928], [2.738, 0.053, 8.98], [7.065, 4.988, 6.339], [7.337, 0.994, 9.856], [9.708, 1.937, 6.184], [1.777, 3.672, 4.897], [7.109, 5.639, 2.881], [2.124, 5.766, 9.185], [8.655, 8.36, 1.156], [2.705, 7.79, 6.25], [3.753, 7.353, 4.189], [5.286, 11.161, 7.757], [6.219, 6.734, 4.803], [9.872, 4.623, 7.814], [0.147, 10.291, 1.784], [0.068, 2.287, 3.896], [5.813, 6.97, 9.122]]}}, "run_times": ["melt and quenches on learned NEPs in LAMMPS, and an anneal on PET-MAD-S 1.6, 6 runs (98 to 102 atoms): 2,502 to 2,880 s each on 4 vCPUs (Intel Xeon).", "r²SCAN+rVV10 relaxation in VASP, 6 runs (98 to 102 atoms): 345 to 908 s each on 16 vCPUs (AMD EPYC, Intel Xeon).", "r²SCAN response to a field in VASP, 4 runs (98 to 102 atoms): 1,590 to 2,392 s each on 16 vCPUs (AMD EPYC).", "r²SCAN+rVV10 force constants in VASP, 4 runs (98 to 102 atoms): 433 to 592 s each on 16 vCPUs (AMD EPYC, Intel Xeon).", "r²SCAN+rVV10 elastic constants in VASP, 6 runs (98 to 102 atoms): 695 to 1,142 s each on 16 vCPUs (AMD EPYC).", "HSE06 levels in VASP, 4 runs (98 to 102 atoms): 93 to 128 s each on 16 vCPUs (AMD EPYC).", "r²SCAN optical spectrum in VASP, 4 runs (98 to 102 atoms): 285 to 716 s each on 16 vCPUs (AMD EPYC, Intel Xeon)."]}